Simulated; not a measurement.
{"formula": "CaHPO4", "space_group": "P1", "property": "surface energy and band edges", "of": {"face": "(0 1 0)", "terminations": ["HO, with O at 0.67 Å beneath it as cut", "H, with HO at 0.41 Å beneath it as cut"]}, "method": {"name": "r²SCAN on a slab", "program": "dft"}, "notes": ["The cut breaks 8.7 Ca–O (2.41 to 2.58 Å) bonds per nm², besides 6.5 H···O (1.53 to 1.57 Å) hydrogen bonds, for the two new faces together.", "The slab's two sides differ, so its energy and stress are their means, and any pair of numbers is in the order of the terminations.", "The slab is bare and stoichiometric. A learned potential (PET-OMat) chose its cut.", "The remaining notes are on the crystal's structure and ground state.", "The gap in r²SCAN is typically 20 to 30% too narrow, by our tests."], "caution": "Some of these results are doubtful; see the notes after them.", "structure": {"cell": {"a": 6.63, "b": 6.913, "c": 7.003, "alpha": 75.92, "beta": 83.64, "gamma": 88.43}, "sites": [["Ca", "1a", 0, 0, 0], ["Ca", "1a", 0.1229, 0.4108, 0.5453], ["Ca", "1a", 0.395, 0.8995, 0.6055], ["Ca", "1a", 0.7236, 0.5485, 0.939], ["H", "1a", 0.3056, 0.2559, 0.218], ["H", "1a", 0.5622, 0.7005, 0.2961], ["H", "1a", 0.6759, 0.2366, 0.8138], ["H", "1a", 0.8261, 0.1736, 0.3173], ["P", "1a", 0.1833, 0.5012, 0.986], ["P", "1a", 0.5034, 0.9983, 0.0608], ["P", "1a", 0.6124, 0.4059, 0.4768], ["P", "1a", 0.9389, 0.9171, 0.5476], ["O", "1a", 0.0389, 0.6697, 0.0111], ["O", "1a", 0.0494, 0.0586, 0.6408], ["O", "1a", 0.0682, 0.3559, 0.9012], ["O", "1a", 0.0823, 0.7486, 0.5205], ["O", "1a", 0.2293, 0.3877, 0.2053], ["O", "1a", 0.3497, 0.9857, 0.9214], ["O", "1a", 0.3826, 0.5702, 0.8622], ["O", "1a", 0.4075, 0.0442, 0.252], ["O", "1a", 0.444, 0.2551, 0.5583], ["O", "1a", 0.5018, 0.6173, 0.4319], ["O", "1a", 0.6444, 0.816, 0.1], ["O", "1a", 0.6621, 0.177, 0.9615], ["O", "1a", 0.7299, 0.3813, 0.2838], ["O", "1a", 0.7374, 0.8486, 0.6676], ["O", "1a", 0.7601, 0.4045, 0.6313], ["O", "1a", 0.8982, 0.0382, 0.3293]], "relaxed_in": "r²SCAN", "starting_structure": "a calculated one from the Materials Project", "slab": {"atoms": 84, "thickness_A": 20.1, "surface_cell": {"a": 6.63, "b": 7.0, "gamma": 96.4}}}, "values": {"mean_surface_energy_J_per_m2": null, "ionisation_energy_eV": null, "electron_affinity_eV": null}, "ground_state": {"method": "r²SCAN", "program": "dft", "energy_above_hull_meV_per_atom": 0, "magnetic_order": "none"}, "notes_on_the_results": {"notes": ["As cut, the slab has an electric field inside, from a polar cut or from charge that passes between its sides, and it wasn't relaxed. Another termination of this face needn't have one. Such a field tilts a slab's levels, and makes its energy depend on its thickness. So its figures are unreliable, and none is given as a value.", "The remaining notes are on the crystal's structure and ground state.", "Learned potentials relaxed some other structures of this formula and put them higher, and DFT didn't calculate them, so one may still be lower."], "on_the_method": {"known_error": "None applies, since it gives no value."}}, "run_times": {"this_property": ["The learned potential PET-OMat, first guess at the structure, which DFT may not use (28 atoms): 19 s on 4 vCPUs (AMD EPYC).", "The learned potential PET-OMat, screening and relaxations of candidate slabs, 6 runs (at most 128 atoms): from 3.4 min (1 face) to 19 min (15 faces) on 16 vCPUs, summing to 53 min.", "r²SCAN single point, 18 runs: from 11 s (28 atoms, 45 k-points) to 9.4 min (168 atoms, 36 k-points, cell with vacuum) on 16 vCPUs (AMD EPYC), summing to 43 min.", "r²SCAN single point (28 atoms, 48 k-points): 7 s on 16 vCPUs (AMD EPYC).", "r²SCAN single point, 2 runs (28 atoms): 16 s (36 k-points) and 47 s (48 k-points) on 4 vCPUs.", "r²SCAN single point with band energies, 2 runs (28 atoms, bands at 1 k-point): 20 s (3×3×3 k-mesh) and 21 s (24 k-points) on 4 vCPUs (AMD EPYC).", "HSE06 single point (28 atoms, 3×3×3 k-mesh): 22 s on 16 vCPUs (AMD EPYC).", "Together these used 26 vCPU-hours.", "These runs were for 7 cuts of its faces together."]}}